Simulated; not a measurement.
{"formula": "RbNaSc2Cl8", "space_group": "R-3", "property": "spin–orbit splittings at the band edges", "method": {"name": "r²SCAN with spin–orbit coupling", "program": "dft", "known_error": "In our tests on 11 semiconductors with no atom heavier than tellurium, r²SCAN's split-off energies were typically 5% under the measured ones (in Carrier and Wei, arXiv:cond-mat/0403409), while its gaps are usually too narrow, and its spin splittings have had only one test against measurement (Sakano et al., arXiv:1205.3005)."}, "notes": ["The bands, and so the gap, were made self-consistent with spin–orbit coupling, with no atom moved.", "The crystal has an inversion, which with time reversal keeps every level twofold, so no band's spins are split.", "Coordinates of k are in the reciprocal axes of the conventional cell.", "The remaining notes are on the crystal's structure and ground state.", "The gap of a halide in r²SCAN+rVV10 is typically 25 to 35% too narrow, by our tests."], "values": {"r²SCAN_gap_without_the_coupling_eV": 5.0, "r²SCAN_gap_with_the_coupling_eV": 4.99, "valence_top_at": "near k = (0.13, 0.42, 1.08)", "conduction_bottom_at": "near k = (0.21, 0.37, 0.33)", "valence_spin_splitting_meV": 0, "valence_spin_splitting_coefficient_α_eV_Å": 0, "conduction_spin_splitting_meV": 0, "conduction_spin_splitting_coefficient_α_eV_Å": 0}, "structure": {"cell": {"a": 6.623, "c": 26.893}, "sites": [["Rb", "3a", 0, 0, 0], ["Na", "3b", 0, 0, 0.5], ["Sc", "6c", 0, 0, 0.2464], ["Cl", "6c", 0, 0, 0.3328], ["Cl", "18f", 0.0205, 0.3541, 0.5585]], "relaxed_in": "r²SCAN+rVV10", "starting_structure": "a calculated one from the Alexandria database"}, "ground_state": {"method": "r²SCAN+rVV10", "program": "dft", "energy_above_hull_meV_per_atom": 118, "magnetic_order": "none"}, "notes_on_the_results": {"notes": ["Without the coupling, neither edge is a threefold level that lies clear of the other bands, so no split-off energy is given."]}, "run_times": {"this_property": ["r²SCAN single point, 2 runs (12 atoms): 8 s (32 k-points) and 16 s (196 k-points) on 4 vCPUs (Intel Xeon).", "r²SCAN single point with band energies (12 atoms, 32 k-points, bands at 52 k-points): 6 s on 16 vCPUs (Intel Xeon).", "r²SCAN single point with band energies (12 atoms, 32 k-points, bands at 39 k-points): 19 s on 4 vCPUs (Intel Xeon).", "r²SCAN+SOC single point with band energies (12 atoms, 32 k-points, with a search for the band edges over many further k-points): 8 s on 16 vCPUs (Intel Xeon).", "Together these used 6.6 vCPU-minutes."]}}